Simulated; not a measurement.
{"formula": "KLuAgTe3", "space_group": "P2_1/m", "property": "Bader charges", "method": {"name": "r²SCAN+rVV10, with Bader's analysis of the density", "program": "our DFT code", "known_error": "In our tests on over 100 crystals, our DFT code's and VASP's mean charges of an element differed by 0.01 e in the median, and by about 0.3 e at most, in perchlorates, where our DFT code's match a calculation with all the electrons."}, "notes": ["Sites are numbered by element in the order of the structure's list, and are given only where an element's atoms differ by 0.05 e or more.", "A Bader charge is not an oxidation state: in a salt it's usually smaller, and in an alloy it also counts how the atoms share the space.", "Our own script averages the atoms' charges, and gives any maximum of the density on a bond between two like atoms of a non-metal or metalloid to those atoms.", "Electrons between the atoms, as in an electride, count as an atom's unless the density has a maximum there.", "The values leave out spin–orbit coupling."], "structure": {"cell": {"a": 9.45, "b": 4.221, "c": 10.339, "beta": 110.32}, "sites": [["K", "2e", 0.2061, 0.25, 0.2479], ["Ag", "2e", 0.0765, 0.25, 0.5958], ["Lu", "2e", 0.6763, 0.25, 0.1503], ["Te", "2e", 0.1108, 0.25, 0.874], ["Te", "2e", 0.5472, 0.25, 0.8391], ["Te", "2e", 0.7554, 0.25, 0.4592]], "relaxed_in": "r²SCAN+rVV10", "starting_structure": "a calculated one from the Alexandria database"}, "values": {"mean_charges_e": {"K": 0.81, "Ag": 0.06, "Lu": 1.78, "Te": -0.88}, "charges_of_unlike_sites_e": {"Te1": -0.97, "Te2": -1.1, "Te3": -0.56}, "mean_basin_volumes_Å3": {"K": 22.1, "Ag": 21.2, "Lu": 15.5, "Te": 44.4}}, "ground_state": {"method": "r²SCAN+rVV10", "program": "our DFT code", "energy_above_hull_meV_per_atom": 55, "magnetic_order": "none"}, "run_times": {"this_property": ["Our DFT code, r²SCAN+rVV10 single point with Bader charges (12 atoms, 240 k-points): 29 s on 16 vCPUs (Intel Xeon)."]}}